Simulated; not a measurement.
{"formula": "C16H11NO3", "space_group": "P-1", "property": "orbital make-up of the electronic states", "method": {"name": "r²SCAN+rVV10, with Löwdin's projections of the states", "program": "our DFT code", "known_error": "In our tests on 61 crystals, our DFT code and VASP agreed within 0.05 eV on a centre and 1 point on a share nine times in ten, but another choice of orbitals often changes a share by 10 to 60% of itself, and typically moves a centre by 0.1 eV, or by 0.3 for an early metal's d and 0.7 for a metal's p."}, "notes": ["Our DFT code projects the states on free atoms' orbitals, made orthogonal by Löwdin's method, and our own script averages over energy, so counts and shares are approximate.", "A shell's centre is the mean energy of the middle 80% of its filled states, over all its element's atoms, and its marks are the means around their 10% and 90% points. Its count includes its share of the bonds, so a formally empty shell has one too.", "Energies are from the valence-band top, and states are counted down to −12 eV. A shell may have gaps between its marks, so its centre is a mean and needn't be a level. Weight in a distant band can pull a mark far out, and the centre too.", "The shares of the highest filled and the lowest empty state are means over any states that are degenerate with them. Those within 0.3 eV can differ, since a flatter band nearby can outweigh that state.", "The rest of the states lies in shells that aren't named, such as most elements' outer s, or in no orbital, as between the atoms.", "The remaining notes are on the crystal's structure and ground state.", "In a crystal of molecules, the gap in r²SCAN+rVV10 was typically 35 to 45% narrower than by G₀W₀ in our tests."], "caution": "Some of these results are doubtful; see the notes after them.", "values": {"filled_shells": {"C 2p": {"electrons_per_atom": 2.7, "centre_eV": -4.92, "lower_mark_eV": -9.5, "upper_mark_eV": -1.1}, "H 1s": {"electrons_per_atom": 0.7, "centre_eV": -5.94, "lower_mark_eV": -9.8, "upper_mark_eV": -3.1}, "O 2p": {"electrons_per_atom": 4.5, "centre_eV": -3.85, "lower_mark_eV": -7.7, "upper_mark_eV": -0.8}, "N 2p": {"electrons_per_atom": 3.6, "centre_eV": -5.93, "lower_mark_eV": -10.3, "upper_mark_eV": -0.8}}, "shares_within_0.3_eV_of_the_valence_band_top_percent": {"C 2p": 67, "N 2p": 18, "O 2p": 13, "the rest": 1}, "shares_within_0.3_eV_of_the_conduction_band_bottom_percent": {"C 2p": 71, "O 2p": 24, "N 2p": 1, "H 1s": 1, "the rest": 4}, "shares_of_the_highest_filled_state_percent": {"C 2p": 71, "N 2p": 17, "O 2p": 11, "the rest": 1}, "shares_of_the_lowest_empty_state_percent": {"C 2p": 71, "O 2p": 24, "N 2p": 1, "the rest": 4}}, "structure": {"cell": {"a": 6.977, "b": 8.485, "c": 10.198, "alpha": 92.15, "beta": 95.96, "gamma": 98.35}, "sites": [["C", "2i", 0.0001, 0.4426, 0.1983], ["C", "2i", 0.0865, 0.2418, 0.8214], ["C", "2i", 0.0832, 0.7168, 0.1382], ["C", "2i", 0.1233, 0.5598, 0.1447], ["C", "2i", 0.1684, 0.5131, 0.7569], ["C", "2i", 0.2125, 0.359, 0.7677], ["C", "2i", 0.1961, 0.8529, 0.5582], ["C", "2i", 0.2276, 0.7328, 0.4701], ["C", "2i", 0.2455, 0.8075, 0.0796], ["C", "2i", 0.3095, 0.0634, 0.2383], ["C", "2i", 0.3457, 0.9218, 0.6523], ["C", "2i", 0.3617, 0.9665, 0.1253], ["C", "2i", 0.3658, 0.6842, 0.0348], ["C", "2i", 0.4108, 0.6848, 0.4739], ["C", "2i", 0.4387, 0.2454, 0.4333], ["C", "2i", 0.4706, 0.1275, 0.3416], ["H", "2i", 0.0306, 0.3211, 0.2041], ["H", "2i", 0.0537, 0.8898, 0.557], ["H", "2i", 0.1175, 0.1216, 0.8331], ["H", "2i", 0.109, 0.675, 0.4001], ["H", "2i", 0.2689, 0.6025, 0.7162], ["H", "2i", 0.2957, 0.2824, 0.4283], ["H", "2i", 0.3467, 0.33, 0.7351], ["H", "2i", 0.3172, 1.0133, 0.7212], ["H", "2i", 0.3511, 0.4422, 0.0705], ["H", "2i", 0.4339, 0.5901, 0.4055], ["H", "2i", 0.5134, 0.9821, 0.1071], ["O", "2i", 0.1433, 0.0908, 0.2422], ["O", "2i", 0.2302, 0.9441, 0.0077], ["O", "2i", 0.4962, 0.2908, 0.0306], ["N", "2i", 0.2949, 0.5458, 0.0874]], "relaxed_in": "r²SCAN+rVV10", "starting_structure": "a measured one from the Crystallography Open Database"}, "ground_state": {"method": "r²SCAN+rVV10", "program": "our DFT code", "energy_above_hull_meV_per_atom": 256, "magnetic_order": "none"}, "notes_on_the_results": {"notes": ["What a shell has below the lowest energy that is counted, as in the 2s bands of N, O and F, is left out, so its count can be short. That limit may run through a band here, so the marks and centres of N 2p may depend on it."]}, "run_times": {"this_property": ["Our DFT code, r²SCAN+rVV10 single point with density of states (62 atoms, 36 k-points, 336-point k-mesh for the density of states): 4.1 min on 16 vCPUs (Intel Xeon)."]}}